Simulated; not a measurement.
{"formula": "Nb2V3B6", "space_group": "Cmmm", "property": "optical response and colour of a metal", "method": {"name": "r²SCAN", "program": "dft", "known_error": "In our tests on 21 metals, its reflectance near 633 nm missed the measured one by 4 percentage points in the median, but by 19 to 28 in copper, TiN and AuAl₂, and in an earlier test by 38 in VN."}, "notes": ["The spectrum is that of independent particles, without local fields or spin–orbit coupling. The free electrons' damping isn't calculated, but taken as 0.1 eV. The transitions between bands are smeared by 0.1 eV, and their lifetimes, which would smooth peaks and dips, are left out.", "A reflectance is a flat surface's at normal incidence, and the colour is that of its mirror reflection in daylight. They and ε are means over polarisations. The film is free-standing and has that mean ε, and the sunlight is AM1.5G. The sphere is far smaller than the wavelength, and a value for a range is a mean over photon energy.", "The lowest plasmon is taken as the first energy at which ε₁ rises through zero with an ε₂ under 2, or under 5 if that zero is sharp. The strongest peak of energy loss can lie far higher. Over 8 eV ε₁ often grazes zero, so the plasmon can be many eV wide, and another zero could have counted. Its energy hasn't been tested against measurement."], "values": {"unscreened_plasma_energy_of_free_electrons_eV": 4.28, "least_unscreened_plasma_energy_over_polarisations_eV": 3.86, "polarisation_of_plasmon_and_onset": "along a", "lowest_plasmon_eV": 23.04, "interband_onset_eV": null, "reflectance_percent": {"450 nm": 48, "550 nm": 51, "633 nm": 54, "650 nm": 54}, "permittivity_at_633_nm": {"ε1": 1.9, "ε2": 22}, "interband_ε2": {"0.5 eV": 75, "0.75 eV": 39, "1 eV": 29, "1.25 eV": 26, "1.5 eV": 26, "2 eV": 21, "3 eV": 16, "5 eV": 11}, "colour_CIELAB": {"L*": 77, "a*": 1, "b*": 3, "C*": 3}, "sunlight_absorbed_by_an_opaque_piece_percent": 43, "daylight_through_a_10_nm_film_percent": 22, "width_of_hyperbolic_range_eV": 0.0, "absorption_of_a_small_sphere_in_water_um2_per_um3": {"400 to 700 nm": 13, "700 to 1350 nm": 5.2}, "mean_interband_ε2_from_800_to_2500_nm": 35}, "structure": {"cell": {"a": 3.044, "b": 22.018, "c": 3.147}, "sites": [["Nb", "4i", 0, 0.3096, 0], ["V", "2c", 0.5, 0, 0.5], ["V", "4j", 0, 0.1104, 0.5], ["B", "4i", 0, 0.0392, 0], ["B", "4i", 0, 0.4194, 0], ["B", "4j", 0, 0.2275, 0.5]], "relaxed_in": "r²SCAN", "starting_structure": "a calculated one from the Open Quantum Materials Database"}, "ground_state": {"method": "r²SCAN", "program": "dft", "energy_above_hull_meV_per_atom": 61, "magnetic_order": "none"}, "notes_on_the_results": {"notes": ["The free electrons' plasma energy is 4.28 eV (4.6 along a, 4.4 along b and 3.9 along c). The plasmon is given for light polarised along a, where the crystal conducts best. That polarisation's ε₁ first rises through zero at 1.60 eV, but with an ε₂ of 22 that is too damped to count as a plasmon. The lowest zero that is sharp, or has little loss, is the plasmon at 23.04 eV.", "For light polarised along a, the ε₂ of the transitions between bands is already over 1 at 0.3 eV, the lowest energy that is looked at, so no onset is given. A clear window, in which it stays under 1 just above the plasmon, is looked for only where the plasmon lies under 5 eV.", "At 633 nm, depending on the polarisation, it reflects 53% along a, 53% along b and 55% along c, a contrast of 2 points.", "The absorption of a small sphere of it in water has no strong, clear peak between 0.5 and 5 eV, but rises to 44 μm² per μm³ by 5 eV. The sphere's plasmon needs ε₁ near −3.5 and a small ε₂.", "From 3.59 eV to 5.79 eV, ε₁ is negative for one polarisation and positive for another, and that is the widest of several such stretches. But to count as hyperbolic it has to be larger in size than ε₂ in both, and no such range is 0.05 eV wide. Within that stretch it comes nearest at 4.17 eV, where ε is −0.44 + 13i along a, 2.2 + 12i along b and −2.6 + 15i along c."]}, "run_times": {"this_property": ["r²SCAN single point with independent-particle optics (11 atoms, 630 k-points, 315-point k-mesh for the optics, 106 bands, k·p interpolation between the k-points): 77 s on 4 vCPUs (AMD EPYC)."]}}